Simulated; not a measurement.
{"fragment": "Ti(HN(CH3)2)(N(CH3)2)N", "formula": "TiC4H13N3", "face": "TiN(100)", "about": "Part of a network of reactions for the thermal atomic layer deposition of TiN on itself. The slab was cut from the crystal at rev-vdW-DF2's lattice (a = 4.230 Å), and is 6.4 Å thick, with its lowest 50% of atoms held and N and Ti outermost. In rev-vdW-DF2 it had the lowest surface energy of 6 endings with the film's own formula, of 6 low-index faces that aren't polar, each in its smallest cell. In rev-vdW-DF2's tests of this slab with Cl, CO and an adatom, a finer k-mesh than the energies' moved an energy of adsorption by up to 0.03 eV (1.4%), a wider cell (where the site was the same) by 0.010 eV (0.5%), and more held layers by 0.12 eV (6.2%), where the percentages are of those energies' mean size. Its low work function can bring the program's warning of density in the vacuum, but 7.5 Å more vacuum moved the energies of NH₃, NH₂ and Br by under 0.001 eV (0.1% of their binding). Vibrations are taken on a rigid slab, so by the reduced mass the stretch of a bond to one of its N, other than H's, can be a quarter or more too low.", "method": "Plane-wave PAW DFT. rev-vdW-DF2 made the structures and vibrations, from starts that learned potentials proposed, and r²SCAN+rVV10, optB88-vdW and RPBE are single points on those structures. optB88-vdW is close kin to rev-vdW-DF2, so their agreement shows little, and RPBE has no dispersion, so it binds large fragments too weakly. A star marks what is adsorbed. Each fragment is alone in its cell on a clean face, where a film that grows is crowded and rough. Energies are electronic, with no zero-point energy unless they say so. The slab is Ti48N48, with its lowest 48 atoms held, in a cell of 1.07 nm² by 25 Å, with a dipole correction. Its k-mesh is 2×2 shifted for structures and 3×3 for energies, which are extrapolated from a Gaussian smearing of 0.2 eV. Each energy had a search for lower electronic states. rev-vdW-DF2's also tested for a magnet, and the other methods have spin only where it found one. Free molecules and solids were relaxed in rev-vdW-DF2 too, in cells and meshes of their own, and each method has one cutoff for them and the slab. Atoms count as bonded within 1.22 times the sum of their covalent radii plus 0.1 Å, and hollows of different stacking aren't told apart. Wavenumbers are with the slab held still, so by the reduced mass the stretch of a bond to one of its atoms is too low, by up to about half where that atom is much the lighter.", "search": "The learned potential PET-MAD relaxed 112 starts, which were made by docking it at random sites. It then tried 96 changes to the lowest. Another learned potential relaxed 144 more starts. DFT relaxed 5 of the proposed structures.", "known_errors": ["Against 9 binding energies of H, O and small molecules on Ru, Rh and Ir, derived from measurements, the mean absolute error was 0.33 eV (29% of the mean size) in rev-vdW-DF2, 0.49 (43%) in r²SCAN+rVV10, 0.33 (29%) in optB88-vdW and 0.29 (25%) in RPBE. In rev-vdW-DF2, all of them were too strong. RPBE's error is mostly that of NH₃ and two alkanes, which it binds too weakly or not at all. In rev-vdW-DF2, 7 differences between them of over 0.2 eV (0.61 on average) were 25% off, and 100% had the right sign. So rev-vdW-DF2 missed our pass mark (0.2 eV and 25%, with differences under 50% off and 85% right in sign). Trends between faces are barely tested. No measured case had a halogen, a precursor or a large ligand, or was on Mo or a compound.", "In all 26 whole reactions that were checked against tabulated enthalpies (of metal halides, carbonyls and RuO₄), all four methods put the way from the gaseous precursor to the film too far uphill, by a mean 1.6 to 1.9 eV a molecule (47% to 57% of the mean size). Their spread doesn't show this error, and how it's shared among the steps is unknown.", "A random 75 early fragments were searched again, about three times as hard and from another seed. In rev-vdW-DF2 that found a state over 0.1 eV lower (3% of a mean formation energy) in 6 of them, by at most 0.8 eV. The larger ones among them had had about 50 to 65 starts on PET-MAD, where later ones have 112."], "formation_energy_eV": {"reaction": "Ti(solid) + 4 CH4(g) + 3 NH3(g) → Ti(HN(CH3)2)(N(CH3)2)N* + 6 H2(g)", "rev-vdW-DF2": 1.31, "r²SCAN+rVV10": 1.51, "optB88-vdW": 0.88, "RPBE": 3.95, "range": "3.07 eV, 161% of their mean size (0.63 eV without RPBE)", "signs": "agree"}, "in_rev-vdW-DF2": {"bonded": "Ti to 1 N and 4 Ti; N to 1 Ti (×2)", "bonds_to_the_slab_Å": {"Ti1–N(s)": [1.97], "Ti1–Ti(s)": [2.77, 2.91, 3.21, 3.22], "N16–Ti(s)": [2.32], "N21–Ti(s)": [1.93]}, "own_bonds_Å": {"Ti1–N6": 2.25, "C2–N6": 1.48, "N6–C8": 1.48, "Ti1–N16": 2.05, "C12–N16": 1.46, "N16–C17": 1.47, "Ti1–N21": 1.73}, "bader_charge_e": -0.16, "bader_charges_e": {"Ti1": 1.68, "C2": 0.3, "N6": -1.07, "C8": 0.3, "C12": 0.31, "N16": -1.16, "C17": 0.31, "N21": -1.21}, "work_function_eV": {"clean": 3.17, "with_it": 2.5}, "d_band_centre_of_the_bonded_atoms_when_clean_eV": 0.79, "largest_move_of_a_slab_atom_Å": 0.33, "wavenumbers_cm-1": "52 70 74 90 103 116 137 155 172 200 215 219 236 252 272 281 314 340 357 389 433 514 529 821 871 917 985 1006 1026 1053 1062 1103 1107 1113 1189 1206 1223 1369 1393 1393 1405 1420 1421 1428 1430 1438 1443 1452 1457 1470 2795 2820 2861 2877 2909 2916 2977 2982 2995 3008 3027 3029 3158", "poses_and_their_eV_above_it_on_the_structures_mesh": [["Ti to 1 N and 4 Ti; N to 1 Ti (×2)", 0.0], ["Ti to 1 N and 4 Ti; N to 1 Ti (×2)", 0.04], ["Ti to 1 N and 4 Ti; N to 1 Ti (×2)", 0.06]], "structure_Å": "Ti1 0.00 0.00 2.03; C2 0.79 -2.64 3.59; H3 0.27 -3.18 2.79; H4 0.05 -2.36 4.35; H5 1.55 -3.31 4.04; N6 1.41 -1.42 3.04; H7 2.04 -1.70 2.25; C8 2.23 -0.71 4.04; H9 2.77 0.11 3.55; H10 1.58 -0.30 4.82; H11 2.97 -1.38 4.52; C12 0.89 2.75 2.86; H13 1.85 2.34 2.51; H14 0.86 3.83 2.58; H15 0.86 2.71 3.97; N16 -0.24 2.02 2.28; C17 -1.48 2.55 2.85; H18 -1.60 3.63 2.60; H19 -1.48 2.48 3.95; H20 -2.34 1.99 2.46; N21 -1.63 -0.58 2.07; Ti(s) 0.59 -2.28 -0.16; Ti(s) -0.25 2.03 -0.04; Ti(s) 2.33 0.31 -0.15; Ti(s) -1.97 -0.58 0.17; N(s) 0.19 -0.12 0.07"}, "run_times": ["a search for a fragment's poses with the learned potential PET-MAD (117 atoms): 1,081 s on 16 vCPUs (Intel Xeon).", "relaxations with a learned potential, and not DFT (117 atoms): 27 s on one shared H100.", "rev-vdW-DF2 relaxation of a slab, 6 runs (96 to 117 atoms): 72 to 556 s each on 16 vCPUs (AMD EPYC, Intel Xeon).", "rev-vdW-DF2 single point on a slab, with a search for lower electronic states, 3 runs (96 to 117 atoms): 53 to 342 s each on 16 vCPUs (AMD EPYC, Intel Xeon).", "r²SCAN+rVV10 single point on a slab, with a search for lower electronic states, 2 runs (96 to 117 atoms): 141 to 214 s each on 16 vCPUs (AMD EPYC).", "optB88-vdW single point on a slab, with a search for lower electronic states, 2 runs (96 to 117 atoms): 53 to 88 s each on 16 vCPUs (AMD EPYC).", "RPBE single point on a slab, with a search for lower electronic states, 2 runs (96 to 117 atoms): 125 to 166 s each on 16 vCPUs (Intel Xeon).", "rev-vdW-DF2 force constants of an adsorbate by finite differences in the DFT code, 4 runs (117 atoms): 438 to 578 s each on 16 vCPUs (AMD EPYC, Intel Xeon)."]}